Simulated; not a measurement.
{"formula": "Fe2NiB", "space_group": "Pnma", "property": "magnetic ground state among collinear orders", "method": {"name": "r²SCAN", "program": "dft", "known_error": "On metals of V to Ni other than oxides and halides in our tests, it told rightly whether a magnet has a net moment or is an antiferromagnet in 82 of 96, made strong magnets' net moments 14% too large on average, and gave moments to 13 of 22 that have no magnetic order. Its competing phases and elements may have used one too. Put on one zero, their energies agreed within 0.13 meV per atom in nine of ten, but about one magnetic run in fifty ended in another state."}, "notes": ["The moments are spins alone, and a site's is that within a sphere whose radius is about 0.4 of its atom's shortest bond.", "Moments that are too large can reverse the polarisation's sign, as they do in iron.", "A real form can lie above another if it is made at high pressure or temperature. DFT can also misrank two forms, as r²SCAN puts rutile above anatase, and hcp Co above bcc.", "r²SCAN puts the magnetic metals Cr, Fe and Co too low in energy beside many of their compounds, so one that has been made can seem unstable, most of all where that element is among its competing phases.", "In our tests r²SCAN made most magnetic metals' net moments too large, a few by over half. A weak moment can be several times too large, and even a large one may not be real."], "caution": "Some of these results are doubtful; see the notes after them.", "structure": {"cell": {"a": 5.316, "b": 6.586, "c": 4.466}, "sites": [["Fe", "8d", 0.1766, 0.0607, 0.1543], ["Ni", "4c", 0.0257, 0.25, 0.6296], ["B", "4c", 0.3733, 0.25, 0.4585]], "relaxed_in": "r²SCAN", "starting_structure": "a calculated one from the Materials Project"}, "values": {"magnetic_order": "ferromagnetic", "kind_of_order_is_decided_in_this_method": true, "net_moment_μB_per_formula_unit": 5.2, "magnetisation_T": 1.55, "site_moments_μB": {"Fe": 2.51, "Ni": 0.43, "B": -0.16}, "spin_polarisation_at_fermi_level_percent": -36, "list_of_orders": [{"order": "parallel spins", "energy_meV_per_magnetic_atom": 0}, {"order": "spins opposed in none of the Fe–Fe pairs at 2.46 Å, 1/3 at 2.50 Å and half at 2.79 Å", "energy_meV_per_magnetic_atom": 121}, {"order": "spins opposed in 1/4 of the Fe–Fe pairs at 2.46 Å, 1/3 at 2.50 Å and 1/4 at 2.79 Å", "energy_meV_per_magnetic_atom": 128}, {"order": "spins opposed in all of the Fe–Fe pairs at 2.46 Å, none at 2.50 Å and all at 2.79 Å", "energy_meV_per_magnetic_atom": 181}]}, "ground_state": {"method": "r²SCAN", "program": "dft", "energy_above_hull_meV_per_atom": 72}, "notes_on_the_results": {"notes": ["By their coarse meshes of k-points, the list's energies can be several meV off.", "The polarisation is averaged over about 0.1 eV, and is negative since it favours the minority spin.", "Another structure of this formula, one from the Materials Project in space group I-4, lies 11 meV per atom below the crystal.", "This is the lowest state found from 15 collinear starts. The list's distances and energies, per Fe, are from rougher runs with fewer k-points, on the structure relaxed from parallel spins. With the two compared states relaxed and with the full k-points, the best other state lies 109 meV per Fe higher. The list leaves out further states, from +186 up."]}}